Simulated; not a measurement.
{"series": "The residual resistivity of amorphous Ta–Ti–N with Ta:Ti about 2:3", "what_changes": "the share of N", "about": "These values are gathered from the members' own records, and the series may have further members that aren't given here. A pair of members is compared in the methods that have both. The methods disagree on it if two put it in opposite orders, each by more than any stated margin, and it's otherwise too close to tell if one is within that margin. Signs are counted likewise. A percentage is null where the mean size is within the margin. Agreement between methods doesn't show that they're right.", "quantities": [{"quantity": "the residual resistivity, in µΩ·cm", "methods_and_checks": ["The Kubo–Greenwood formula on plane-wave DFT in VASP, with our own extrapolation from an added scattering rate η to none, in three glasses of about 140 atoms that a learned potential quenched, with their atoms at rest after relaxations by a learned potential and then PBEsol. The cells' scatter leaves a value unsure by several per cent or more, in all the methods alike, so close members' order is unsure. We haven't tested the size of the glass's cell, or the speed of its quench. This method missed its lab check on glasses. r²SCAN (or PBEsol, for one with moments) was off by a factor of 1.5 on average, where our limit for passing is 1.35, against the measured resistivities of 14 amorphous alloys of transition metals with Si, Al or N. It was too low for 12 of them, and sevenfold too low for the richest in Si. It also put two of Ti with Si in the wrong order, among three pairs that differ only in composition. All were of two elements, only one had N, and none had Cu, Ru, Rh, Ir, B, C, O or two transition metals."], "members": [{"member": "10.0 at.% N", "note": "A glass began to crystallise in its first quench, and was cooled again faster.", "r²SCAN": 161.0, "PBEsol": 146.0, "LDA": 141.0}, {"member": "25.0 at.% N", "note": "A glass has some crystalline order, by its bonds' orientations or its Bragg peaks.", "r²SCAN": 201.0, "PBEsol": 185.0, "LDA": 180.0}, {"member": "40.0 at.% N", "note": "A glass began to crystallise in its first quench, and was cooled again faster.", "r²SCAN": 224.0, "PBEsol": 209.0, "LDA": 206.0}], "agreement": {"margin": 10.0, "all methods": {"on_each_member's_sign": {"agree": 3, "disagree": 0}, "on_each_pair's_order": {"agree": 3, "disagree": 0}}, "PBEsol against r²SCAN": {"on_each_member's_sign": {"agree": 3, "disagree": 0}, "on_each_pair's_order": {"agree": 3, "disagree": 0}, "mean_difference": -15.3, "mean_absolute_difference_as_percent_of_the_mean_size": 7.8, "mean_absolute_difference_in_changes_between_members_as_percent_of_their_mean_size": 1.6}, "LDA against r²SCAN": {"on_each_member's_sign": {"agree": 3, "disagree": 0}, "on_each_pair's_order": {"agree": 3, "disagree": 0}, "mean_difference": -19.7, "mean_absolute_difference_as_percent_of_the_mean_size": 10.1, "mean_absolute_difference_in_changes_between_members_as_percent_of_their_mean_size": 4.8}}}]}